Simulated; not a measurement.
{"material": "GaN/Al₀.₂₅Ga₀.₇₅N on ZnO(0001)", "family": "junctions of wurtzite nitrides and oxides", "design": {"substrate": "ZnO", "face": "0001", "first": "GaN", "second": "Al0.25Ga0.75N"}, "junction": "GaN/Al₀.₂₅Ga₀.₇₅N on ZnO(0001)", "substrate": "ZnO", "face": "0001", "method": "VASP. Each layer is strained to the substrate's lattice and relaxed in r²SCAN+rVV10. Its band edges are HSE06's, plus the shift that spin–orbit coupling gives the valence edge in r²SCAN. A superlattice of the two, relaxed in r²SCAN, lines them up. An alloy's conduction edge is the centre of its lowest unfolded valley.", "check_against_measurements": {"summary": "Against ten measured wurtzite junctions, all with GaN or ZnO as one side, changes in the barrier for holes were worse than predicting none. That comes from ScAlN on GaN, which missed a second-hand value (Jin et al., 2020, as quoted by Lonergan et al., 2026) by 0.79 eV. Our DFT code gives the same barrier within 0.01, and the cause is unchecked. Scandium was left out of these rules after that was seen. The other nine missed by 0.07 on average, where their measured barriers average only 0.11 and none is over 0.25, so they miss the bar too. Of four barriers for electrons, two came out at about half the measured value, and one at over twice it. Larger barriers are unchecked, and the gaps weren't scored.", "properties": {"barrier for electrons": {"bar": "missed, with only four measured junctions against the six needed, which were 0.18 eV off on barriers that average 0.33", "least_change_taken_as_resolved": "0.35 eV"}, "barrier for holes": {"bar": "missed, with an error in a change of 0.25 eV, or 0.09 without one junction with scandium, where predicting no change has 0.17 and the bar is half of that", "least_change_taken_as_resolved": "0.35 eV"}}, "failed": {"barrier for holes, counting one junction with scandium, which was then left out of the family": "an error in a change of 0.25 eV, against a bar of 0.09 and 0.17 for predicting no change"}}, "limits": "The atoms are at rest and the interfaces abrupt. Each layer is taken as coherent and uniform, whether or not it could be grown so. This method's gaps are mostly too small, by up to about 0.3 eV in cubic III–V compounds, 0.5 in cubic II–VI ones and 0.9 in ZnO, so it can close a narrow gap that is really open. On this polar face the layers' polarisation gives them fields. The barriers are the steps at the interfaces, without those. An alloy's small cell can split its top valence bands without any strain, which lifts its valence edge. The small cell also mixes the valleys, so the conduction edge can lie 0.3 eV above the cell's lowest level, and is then uncertain by about 0.1. The line-up is the mean over two cuts of the alloy's cell, of which the first is shown.", "definition": "A barrier is the step in energy that a carrier meets in passing from the first layer into the second, as the mean of the superlattice's two interfaces. For electrons it is the second layer's conduction edge less the first's, and for holes the first layer's valence edge less the second's.", "barriers_eV": {"HSE06": {"electrons": 0.27, "holes": 0.14}, "HSE06 with spin–orbit coupling": {"electrons": 0.27, "holes": 0.14}}, "alignment_as_calculated": "of type I, with both carriers in the first layer, though its smaller barrier is near enough to zero for the method's error to change the type", "fields_along_0001_in_the_superlattices_layers_MV_per_cm": [-1.1, 1.0], "first_layer": {"material": "GaN", "cell": "four atoms", "unstrained_a_by_Vegards_law_A": 3.182, "mean_strain_in_plane_percent": 1.45, "strain_along_growth_axis_percent": -0.68, "mean_tensile_stress_in_plane_GPa": 6.2, "mean_bond_lengths_A": {"Ga–N": 1.961}, "band_gap_eV": {"HSE06": 3.035, "HSE06 with spin–orbit coupling": 3.036}, "HSE06_valleys_above_conduction_edge_eV": {"Γ": [0.0], "U": [2.31, 2.31, 2.31], "M": [3.06, 3.06, 3.06], "K": [3.4]}, "r2SCAN_splitting_of_top_two_valence_bands_eV": 0.08, "structure_before_relaxing": {"cell_A": [[3.228, 0.0, 0.0], [-1.614, 2.796, 0.0], [0.0, 0.0, 5.137]], "symbols": ["Ga", "N", "Ga", "N"], "positions_A": [[0.0, 1.864, 1.284], [0.0, 1.864, 3.21], [1.614, 0.932, 3.852], [1.614, 0.932, 0.642]]}, "structure_after_relaxing": {"cell_A": [[3.228, 0.0, 0.0], [-1.614, 2.796, 0.0], [0.0, 0.0, 5.146]], "symbols": ["Ga", "N", "Ga", "N"], "positions_A": [[0.0, 1.864, 1.273], [0.0, 1.864, 3.229], [1.614, 0.932, 3.846], [1.614, 0.932, 0.657]]}}, "second_layer": {"material": "Al0.25Ga0.75N", "cell": "one special quasirandom structure of 32 atoms", "unstrained_a_by_Vegards_law_A": 3.162, "mean_strain_in_plane_percent": 2.09, "strain_along_growth_axis_percent": -0.91, "mean_tensile_stress_in_plane_GPa": 9.1, "mean_bond_lengths_A": {"Al–N": 1.916, "Ga–N": 1.967}, "band_gap_eV": {"HSE06": 3.445, "HSE06 with spin–orbit coupling": 3.445}, "HSE06_valleys_above_conduction_edge_eV": {"Γ": [0.0], "U": [2.03, 2.02, 2.02], "M": [2.61, 2.59, 2.59], "K": [2.95]}, "r2SCAN_splitting_of_top_two_valence_bands_by_strain_and_the_cells_low_symmetry_eV": 0.164, "structure_before_relaxing": {"cell_A": [[6.456, 0.0, 0.0], [-3.228, 5.591, 0.0], [0.0, 0.0, 10.13]], "symbols": ["Al", "N", "Ga", "N", "Ga", "N", "Ga", "N", "Ga", "N", "Al", "N", "Ga", "N", "Ga", "N", "Ga", "N", "Ga", "N", "Al", "N", "Ga", "N", "Ga", "N", "Ga", "N", "Al", "N", "Ga", "N"], "positions_A": [[0.0, 1.864, 1.266], [0.0, 1.864, 3.166], [1.614, 0.932, 3.799], [1.614, 0.932, 0.633], [0.0, 1.864, 6.331], [0.0, 1.864, 8.23], [1.614, 0.932, 8.863], [1.614, 0.932, 5.698], [-1.614, 4.659, 1.266], [-1.614, 4.659, 3.166], [0.0, 3.727, 3.799], [0.0, 3.727, 0.633], [-1.614, 4.659, 6.331], [-1.614, 4.659, 8.23], [0.0, 3.727, 8.863], [0.0, 3.727, 5.698], [3.228, 1.864, 1.266], [3.228, 1.864, 3.166], [4.842, 0.932, 3.799], [4.842, 0.932, 0.633], [3.228, 1.864, 6.331], [3.228, 1.864, 8.23], [4.842, 0.932, 8.863], [4.842, 0.932, 5.698], [1.614, 4.659, 1.266], [1.614, 4.659, 3.166], [3.228, 3.727, 3.799], [3.228, 3.727, 0.633], [1.614, 4.659, 6.331], [1.614, 4.659, 8.23], [3.228, 3.727, 8.863], [3.228, 3.727, 5.698]]}, "structure_after_relaxing": {"cell_A": [[6.456, 0.0, 0.0], [-3.228, 5.591, 0.0], [0.0, 0.0, 10.162]], "symbols": ["Al", "N", "Ga", "N", "Ga", "N", "Ga", "N", "Ga", "N", "Al", "N", "Ga", "N", "Ga", "N", "Ga", "N", "Ga", "N", "Al", "N", "Ga", "N", "Ga", "N", "Ga", "N", "Al", "N", "Ga", "N"], "positions_A": [[-0.002, 1.865, 1.261], [-0.004, 1.905, 3.17], [1.61, 0.936, 3.792], [1.577, 0.952, 0.677], [0.0, 1.87, 6.322], [-0.0, 1.866, 8.27], [1.616, 0.936, 8.874], [1.649, 0.954, 5.747], [-1.613, 4.657, 1.259], [-1.582, 4.637, 3.223], [0.002, 3.723, 3.793], [0.002, 3.686, 0.672], [-1.606, 4.658, 6.321], [-1.609, 4.66, 8.276], [0.006, 3.727, 8.876], [0.037, 3.746, 5.693], [3.23, 1.864, 1.25], [3.23, 1.866, 3.198], [4.845, 0.933, 3.802], [4.879, 0.949, 0.668], [3.23, 1.863, 6.33], [3.228, 1.86, 8.23], [4.84, 0.928, 8.864], [4.808, 0.913, 5.766], [1.612, 4.659, 1.261], [1.58, 4.64, 3.219], [3.225, 3.727, 3.812], [3.225, 3.729, 0.646], [1.609, 4.658, 6.317], [1.608, 4.659, 8.22], [3.221, 3.726, 8.851], [3.193, 3.706, 5.775]]}}, "superlattice_before_relaxing": {"cell_A": [[6.456, 0.0, 0.0], [-3.228, 5.591, 0.0], [0.0, 0.0, 30.68]], "symbols": ["Ga", "N", "Ga", "N", "Ga", "N", "Ga", "N", "Ga", "N", "Ga", "N", "Ga", "N", "Ga", "N", "Ga", "N", "Ga", "N", "Ga", "N", "Ga", "N", "Ga", "N", "Ga", "N", "Ga", "N", "Ga", "N", "Ga", "N", "Ga", "N", "Ga", "N", "Ga", "N", "Ga", "N", "Ga", "N", "Ga", "N", "Ga", "N", "Al", "N", "Ga", "N", "Ga", "N", "Ga", "N", "Ga", "N", "Al", "N", "Ga", "N", "Ga", "N", "Ga", "N", "Ga", "N", "Al", "N", "Ga", "N", "Ga", "N", "Ga", "N", "Al", "N", "Ga", "N", "Al", "N", "Ga", "N", "Ga", "N", "Al", "N", "Ga", "N", "Ga", "N", "Ga", "N", "Ga", "N"], "positions_A": [[-0.0, 1.864, 1.273], [0.0, 1.864, 3.229], [1.614, 0.932, 3.846], [1.614, 0.932, 0.657], [-0.0, 1.864, 6.419], [0.0, 1.864, 8.375], [1.614, 0.932, 8.992], [1.614, 0.932, 5.802], [-0.0, 1.864, 11.564], [0.0, 1.864, 13.521], [1.614, 0.932, 14.137], [1.614, 0.932, 10.948], [-1.614, 4.659, 1.273], [-1.614, 4.659, 3.229], [-0.0, 3.727, 3.846], [-0.0, 3.727, 0.657], [-1.614, 4.659, 6.419], [-1.614, 4.659, 8.375], [-0.0, 3.727, 8.992], [-0.0, 3.727, 5.802], [-1.614, 4.659, 11.564], [-1.614, 4.659, 13.521], [-0.0, 3.727, 14.137], [-0.0, 3.727, 10.948], [3.228, 1.864, 1.273], [3.228, 1.864, 3.229], [4.842, 0.932, 3.846], [4.842, 0.932, 0.657], [3.228, 1.864, 6.419], [3.228, 1.864, 8.375], [4.842, 0.932, 8.992], [4.842, 0.932, 5.802], [3.228, 1.864, 11.564], [3.228, 1.864, 13.521], [4.842, 0.932, 14.137], [4.842, 0.932, 10.948], [1.614, 4.659, 1.273], [1.614, 4.659, 3.229], [3.228, 3.727, 3.846], [3.228, 3.727, 0.657], [1.614, 4.659, 6.419], [1.614, 4.659, 8.375], [3.228, 3.727, 8.992], [3.228, 3.727, 5.802], [1.614, 4.659, 11.564], [1.614, 4.659, 13.521], [3.228, 3.727, 14.137], [3.228, 3.727, 10.948], [-0.002, 1.865, 16.698], [-0.004, 1.905, 18.607], [1.61, 0.936, 19.229], [1.577, 0.952, 16.114], [0.0, 1.87, 21.759], [-0.0, 1.866, 23.707], [1.616, 0.936, 24.311], [1.649, 0.954, 21.183], [-1.613, 4.657, 16.696], [-1.582, 4.637, 18.66], [0.002, 3.723, 19.23], [0.002, 3.686, 16.108], [-1.606, 4.658, 21.758], [-1.609, 4.66, 23.712], [0.006, 3.727, 24.313], [0.037, 3.746, 21.13], [3.23, 1.864, 16.687], [3.23, 1.866, 18.635], [4.845, 0.933, 19.239], [4.879, 0.949, 16.105], [3.23, 1.863, 21.767], [3.228, 1.86, 23.667], [4.84, 0.928, 24.301], [4.808, 0.913, 21.203], [1.612, 4.659, 16.698], [1.58, 4.64, 18.655], [3.225, 3.727, 19.248], [3.225, 3.729, 16.083], [1.609, 4.658, 21.754], [1.608, 4.659, 23.657], [3.221, 3.726, 24.288], [3.193, 3.706, 21.212], [-0.002, 1.865, 26.86], [-0.004, 1.905, 28.769], [1.61, 0.936, 29.391], [1.577, 0.952, 26.276], [-1.613, 4.657, 26.859], [-1.582, 4.637, 28.823], [0.002, 3.723, 29.392], [0.002, 3.686, 26.271], [3.23, 1.864, 26.849], [3.23, 1.866, 28.797], [4.845, 0.933, 29.401], [4.879, 0.949, 26.267], [1.612, 4.659, 26.861], [1.58, 4.64, 28.818], [3.225, 3.727, 29.411], [3.225, 3.729, 26.245]]}, "superlattice_after_relaxing": {"cell_A": [[6.456, 0.0, 0.0], [-3.228, 5.591, 0.0], [0.0, 0.0, 30.68]], "symbols": ["Ga", "N", "Ga", "N", "Ga", "N", "Ga", "N", "Ga", "N", "Ga", "N", "Ga", "N", "Ga", "N", "Ga", "N", "Ga", "N", "Ga", "N", "Ga", "N", "Ga", "N", "Ga", "N", "Ga", "N", "Ga", "N", "Ga", "N", "Ga", "N", "Ga", "N", "Ga", "N", "Ga", "N", "Ga", "N", "Ga", "N", "Ga", "N", "Al", "N", "Ga", "N", "Ga", "N", "Ga", "N", "Ga", "N", "Al", "N", "Ga", "N", "Ga", "N", "Ga", "N", "Ga", "N", "Al", "N", "Ga", "N", "Ga", "N", "Ga", "N", "Al", "N", "Ga", "N", "Al", "N", "Ga", "N", "Ga", "N", "Al", "N", "Ga", "N", "Ga", "N", "Ga", "N", "Ga", "N"], "positions_A": [[0.0, 1.87, 1.274], [0.0, 1.867, 3.232], [1.614, 0.931, 3.844], [1.611, 0.933, 0.667], [-0.0, 1.863, 6.422], [-0.0, 1.863, 8.381], [1.615, 0.932, 8.994], [1.613, 0.932, 5.805], [0.0, 1.863, 11.562], [0.0, 1.863, 13.518], [1.609, 0.932, 14.147], [1.615, 0.932, 10.952], [-1.607, 4.656, 1.269], [-1.611, 4.658, 3.229], [-0.0, 3.728, 3.851], [-0.0, 3.724, 0.613], [-1.615, 4.66, 6.422], [-1.615, 4.659, 8.381], [-0.0, 3.728, 8.993], [-0.0, 3.728, 5.81], [-1.613, 4.66, 11.567], [-1.612, 4.661, 13.527], [-0.001, 3.723, 14.142], [-0.0, 3.728, 10.952], [3.228, 1.863, 1.277], [3.228, 1.863, 3.234], [4.842, 0.931, 3.844], [4.845, 0.933, 0.669], [3.228, 1.864, 6.419], [3.228, 1.864, 8.379], [4.841, 0.932, 8.994], [4.842, 0.932, 5.805], [3.228, 1.862, 11.57], [3.227, 1.86, 13.532], [4.847, 0.933, 14.145], [4.841, 0.932, 10.952], [1.607, 4.656, 1.269], [1.61, 4.658, 3.229], [3.228, 3.728, 3.841], [3.228, 3.728, 0.674], [1.615, 4.66, 6.422], [1.615, 4.659, 8.381], [3.228, 3.727, 8.996], [3.228, 3.728, 5.803], [1.612, 4.66, 11.567], [1.611, 4.661, 13.527], [3.228, 3.729, 14.132], [3.228, 3.727, 10.957], [-0.001, 1.866, 16.702], [-0.003, 1.905, 18.606], [1.611, 0.937, 19.229], [1.574, 0.95, 16.111], [0.0, 1.869, 21.758], [-0.0, 1.866, 23.702], [1.616, 0.936, 24.309], [1.649, 0.954, 21.181], [-1.611, 4.656, 16.703], [-1.581, 4.637, 18.662], [0.002, 3.723, 19.231], [-0.001, 3.684, 16.102], [-1.606, 4.657, 21.757], [-1.609, 4.66, 23.709], [0.007, 3.727, 24.309], [0.038, 3.745, 21.128], [3.229, 1.864, 16.684], [3.23, 1.866, 18.631], [4.844, 0.933, 19.237], [4.881, 0.951, 16.107], [3.23, 1.863, 21.766], [3.228, 1.86, 23.662], [4.84, 0.928, 24.298], [4.808, 0.912, 21.199], [1.611, 4.658, 16.697], [1.579, 4.639, 18.653], [3.224, 3.726, 19.249], [3.228, 3.731, 16.085], [1.609, 4.658, 21.753], [1.609, 4.66, 23.652], [3.221, 3.726, 24.286], [3.193, 3.706, 21.209], [-0.001, 1.867, 26.855], [-0.001, 1.907, 28.76], [1.607, 0.934, 29.392], [1.578, 0.952, 26.269], [-1.611, 4.658, 26.853], [-1.578, 4.638, 28.813], [-0.0, 3.721, 29.391], [0.003, 3.686, 26.263], [3.229, 1.863, 26.848], [3.228, 1.864, 28.796], [4.849, 0.935, 29.394], [4.879, 0.949, 26.263], [1.611, 4.659, 26.86], [1.578, 4.639, 28.817], [3.228, 3.729, 29.401], [3.225, 3.729, 26.241]]}, "run_times": ["r²SCAN+rVV10 relaxation of a strained layer in VASP, 2 runs (4 to 32 atoms): 114 to 1,101 s each on 16 vCPUs (AMD EPYC, Intel Xeon).", "r²SCAN and HSE06 levels of a strained layer in VASP, 2 runs (4 to 32 atoms): 253 to 3,614 s each on 16 vCPUs (AMD EPYC, Intel Xeon).", "r²SCAN levels of a strained layer, without and with spin–orbit coupling, in VASP, 2 runs (4 to 32 atoms): 70 to 772 s each on 16 vCPUs (AMD EPYC, Intel Xeon).", "r²SCAN relaxation of the superlattice in VASP, 2 runs (96 atoms): 1,194 to 2,589 s each on 60 vCPUs (AMD EPYC, Intel Xeon)."]}